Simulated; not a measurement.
{"formula": "La2MgAg3Zn4", "space_group": "P-4m2", "property": "orbital make-up of the electronic states", "method": {"name": "r²SCAN, with Löwdin's projections of the states", "program": "our DFT code", "known_error": "In our tests on 61 crystals, our DFT code and VASP agreed within 0.05 eV on a centre and 1 point on a share nine times in ten, but another choice of orbitals often changes a share by 10 to 60% of itself, and typically moves a centre by 0.1 eV, or by 0.3 for an early metal's d and 0.7 for a metal's p."}, "notes": ["Our DFT code projects the states on free atoms' orbitals, made orthogonal by Löwdin's method, and our own script averages over energy, so counts and shares are approximate.", "A shell's centre is the mean energy of the middle 80% of its filled states, over all its element's atoms, and its marks are the means around their 10% and 90% points. Its count includes its share of the bonds, so a formally empty shell has one too.", "In our tests against measurement (in arXiv:1505.05245 and arXiv:2007.11150), r²SCAN put the d states of Zn and Cd 1.6 to 3.2 eV too high.", "Energies are from the Fermi level, and states are counted down to −12 eV, or −17 for La 5d and Zn 3d. A shell may have gaps between its marks, so its centre is a mean and needn't be a level. Weight in a distant band can pull a mark far out, and the centre too.", "Densities of states are of both spins, and are converged to about 5%, except beside narrow peaks and in dips. Those at the Fermi level are averaged over about 0.1 eV, so beside a steep edge they take in its tail.", "The d shell of La is wide enough to take in part of the neighbours' states, so its weight in the filled states and at the Fermi level can be too high.", "The f shell of La is empty in the free atom, so its count is mixed in from other states, and its weight in the filled states and at the Fermi level depends much on the projection."], "caution": "Some of these results are doubtful; see the notes after them.", "values": {"filled_shells": {"La 5d": {"electrons_per_atom": 2.5, "centre_eV": -1.9, "lower_mark_eV": -5.7, "upper_mark_eV": -0.2}, "La 4f": {"electrons_per_atom": 0.2, "centre_eV": -1.42, "lower_mark_eV": -5.4, "upper_mark_eV": -0.1}, "Ag 4d": {"electrons_per_atom": 9.8, "centre_eV": -5.24, "lower_mark_eV": -6.3, "upper_mark_eV": -4.5}, "Zn 3d": {"electrons_per_atom": 10.0, "centre_eV": -7.4, "lower_mark_eV": -7.6, "upper_mark_eV": -7.0}}, "states_at_the_fermi_level_per_eV_per_atom": 0.65, "mean_states_per_eV_per_atom_in_ranges_from_the_fermi_level": {"−1.5 to 0 eV": 0.48, "−0.3 to 0 eV": 0.67, "0 to 0.3 eV": 0.67, "0 to 1.5 eV": 0.56}, "shares_at_the_fermi_level_percent": {"La 5d": 42, "La 4f": 4, "Ag 4d": 2, "the rest": 51}, "states_at_the_fermi_level_per_eV_per_atom_of_its_element": {"La 5d": 1.37, "La 4f": 0.14, "Ag 4d": 0.051, "Zn 3d": 0.008}}, "structure": {"cell": {"a": 4.25, "c": 11.809}, "sites": [["La", "2g", 0, 0.5, 0.2593], ["Mg", "1a", 0, 0, 0], ["Ag", "1b", 0.5, 0.5, 0], ["Ag", "2g", 0, 0.5, 0.6327], ["Zn", "1c", 0.5, 0.5, 0.5], ["Zn", "1d", 0, 0, 0.5], ["Zn", "2g", 0, 0.5, 0.855]], "relaxed_in": "r²SCAN", "starting_structure": "a calculated one from the Alexandria database"}, "ground_state": {"method": "r²SCAN", "program": "our DFT code", "energy_above_hull_meV_per_atom": 73, "magnetic_order": "none"}, "notes_on_the_results": {"notes": ["Within 1.5 eV of the Fermi level the density of states, per eV and atom and averaged over about 0.1 eV, is highest (0.79) at +0.40 eV. It stays above half of that from −1.28 to +0.93 eV. Within 1.5 eV of the Fermi level it is lowest (0.28) at +1.10 eV.", "The rest of the states lies in shells that aren't named, such as most elements' outer s, or in no orbital, as between the atoms. At the Fermi level it is so large that the named shells are a poor description. Most metals' empty p shells aren't projected on, so their neighbours' counts and shares take in part of that weight."]}, "run_times": {"this_property": ["Our DFT code, r²SCAN single point with density of states (10 atoms, 192 k-points, 1,536-point k-mesh for the density of states): 43 s on 16 vCPUs (AMD EPYC)."]}}